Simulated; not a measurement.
{"formula": "BaGeTeO6", "space_group": "P-6c2", "property": "doping limits", "method": {"name": "r²SCAN supercells of the charged native defects, at one k-point, corrected for their size, and set against HSE06's band edges", "program": "VASP 6.6.1, with our DFT code for the band edges and the permittivity, and pydefect 0.10.1 for the correction", "known_error": "Where two crystals' limits differed by 0.75 eV or more, the one with the lower value had reached the higher measured carrier density in 26 of 26 p-type pairs, mostly against three oxides, and 36 of 47 n-type ones, and in wide gaps the limits can be too hopeful by 0.7 eV or more."}, "notes": ["The limits are from vacancies of Ba, Ge, Te and O; the vacancy of a whole TeO₆ ion; interstitial Ba, Ge, Te and O; the antisites O on Ba, O on Te, O on Ge, Ba on O, Te on O, Te on Ba, Te on Ge, Ge on O, Ge on Ba and Ge on Te. Net charges are in brackets, with any spin. With its electrons paired, each is taken at its usual charges, or, if it has none, at growing charges of both signs, up to one that is too great for it, and beyond 4 only as far as its ions' full charges lead. Unpaired electrons are tried where one of those states has a level for them. A listed state needn't be the defect's stable one anywhere in the gap, and at a high charge may include carriers that the host traps beside it. No molecular ion was calculated as an interstitial. The supercell has 72 atoms, and its images lie 10.2 Å apart. There, at one mean-value k-point, away from Γ, VASP relaxed 140 defect structures with PBEsol, and then, with r²SCAN, each defect's best at each charge that it held. A relaxation stops, often at its first step in the second functional, once it is predicted to gain under 4 meV more in the first or 8 meV in the second, and that gain is counted. One that runs out of steps may have up to 50 meV left. The size correction (after Kumagai and Oba) uses a static permittivity of 7.7 to 9.7 by axis.", "A limit is the Fermi level at which the first of these native defects costs nothing, and says nothing of whether a dopant dissolves or is shallow.", "The remaining notes are on the crystal's structure and ground state.", "The gap in r²SCAN is typically 20 to 30% too narrow, by our tests."], "values": {"host_band_gap_eV": 4.95, "p_type_limit_above_valence_band_eV": 1.7, "n_type_limit_below_conduction_band_eV": null, "growth_for_these_limits": "the best for each doping", "are_only_lower_bounds": true}, "structure": {"cell": {"a": 5.109, "c": 11.669}, "sites": [["Ba", "2b", 0, 0, 0.25], ["Ge", "2c", "1/3", "2/3", 0], ["Te", "2e", "2/3", "1/3", 0], ["O", "12l", 0.0039, 0.3885, 0.093]], "relaxed_in": "r²SCAN", "starting_structure": "a calculated one from the Open Quantum Materials Database"}, "ground_state": {"method": "r²SCAN", "program": "our DFT code", "energy_above_hull_meV_per_atom": 0, "magnetic_order": "none"}, "notes_on_the_results": {"notes": ["Aligned by the mean electrostatic potential, HSE06's valence-band top lies 0.79 eV below r²SCAN's, and its conduction-band bottom 0.33 eV above r²SCAN's, whose gap is 3.82 eV with the supercell's settings. These values leave out spin–orbit coupling, which hardly changes the ground state's gap. The chemical potentials are bounded by the crystal's competing phases, calculated in our DFT code with r²SCAN at 0 K, and by O₂ at 1000 K and 1 bar, with free energies from CODATA and the NIST-JANAF tables. Any lower form of its own formula is ignored.", "p-type limit: 1.70 eV, counted from the valence-band top into the gap. With the Fermi level there, Te on Ge (2+) costs nothing. This is in the growth that favours p-type doping most, with chemical potentials, counted from the elements at 0 K, of −5.79 eV for Ba, −3.42 eV for Ge, −1.86 eV for Te and −1.10 eV for O, in equilibrium with O₂ gas at 1000 K and 1 bar, solid BaGe₄O₉ from the Materials Project and solid BaGeO₃ from OQMD. The limit depends on how stable solid BaGeO₃ really is, for which only a predicted structure was used.", "In that growth, with the Fermi level at the valence-band top, the formation energies, in the order in which the donors would pin it, are −3.40 eV for Te on Ge (2+), −2.52 eV for the O vacancy (2+), −5.44 eV for Te on O (6+), −3.42 eV for interstitial Ge (4+), −1.67 eV for interstitial Ba (2+), −2.93 eV for Ge on O (4+), −4.34 eV for Ge on O (6+), −3.30 eV for Te on O (5+, spin 1/2), −2.50 eV for interstitial Te (4+), −3.10 eV for Ge on O (5+, spin 1/2), −3.66 eV for interstitial Te (6+), −4.10 eV for Te on O (7+, spin 1/2), −2.87 eV for interstitial Te (5+, spin 1/2), −2.17 eV for Ba on O (4+), −1.62 eV for interstitial Te (3+, spin 1/2), −0.39 eV for Te on Ge (+, spin 1/2), −1.53 eV for Te on O (4+), −0.74 eV for Te on Ba (2+), −0.37 eV for the O vacancy (+, spin 1/2), −0.99 eV for Ge on O (3+, spin 1/2), −0.70 eV for interstitial Ge (3+, spin 1/2), −0.68 eV for Ba on O (3+, spin 1/2), −1.16 eV for the TeO₆ vacancy (6+), −0.57 eV for Te on Ba (3+, spin 1/2), −0.41 eV for the TeO₆ vacancy (5+, spin 1/2), −0.13 eV for Te on O (3+, spin 1/2), −0.05 eV for Te on Ba (4+, spin 1), 0.15 eV for interstitial Ge (2+), 1.50 eV for Ge on Ba (3+, spin 1/2), 1.35 eV for Te on O (2+), 1.51 eV for Ge on Ba (2+), 1.73 eV for Ge on O (2+), 4.52 eV for O on Ba (3+, spin 3/2), 3.21 eV for Ba on O (2+), 1.71 eV for Te on Ba (+, spin 1/2), 6.87 eV for O on Te (4+), 6.92 eV for O on Te (3+, spin 1/2), 4.99 eV for O on Ba (2+, spin 1), 2.68 eV for Ge on Ba (+, spin 1/2), 3.36 eV for interstitial Ge (+, spin 1/2), 7.23 eV for O on Te (2+), 7.45 eV for O on Ge (2+, spin 1), 3.86 eV for Te on O (+, spin 1/2), 5.48 eV for Ge on O (+, spin 1/2), 5.76 eV for O on Ba (+, spin 1/2), 7.00 eV for Ba on O (+, spin 1/2), 8.18 eV for O on Ge (+, spin 1/2) and 8.39 eV for O on Te (+, spin 1/2). Where a defect costs more at a greater charge, by these energies it never takes that charge with the Fermi level in the gap. Te on Ge (2+) has 6 O at 1.94 Å, where Ge had 6 O at 1.91 Å.", "n-type limit: not settled, since a calculation gave no energy for the Ge vacancy (4−) and interstitial O (2−), which might pin first. The structures that did settle put it at 0.47 eV or more, counted from the conduction-band bottom into the gap. With the Fermi level at that value, Ge on Te (2−) and the Ba vacancy (2−) cost nothing. This is with chemical potentials, counted from the elements at 0 K, of −6.08 eV for Ba, −3.39 eV for Ge, −0.84 eV for Te and −1.23 eV for O, in equilibrium with solid BaTe₃O₇ from the Materials Project, solid BaTe₂O₆ from the Materials Project and solid Ba₃Te₄O₁₁ from the Materials Project.", "In that growth, with the Fermi level at the conduction-band bottom, the formation energies, in the order in which the acceptors would pin it, are −0.94 eV for Ge on Te (2−), −0.93 eV for the Ba vacancy (2−), 2.50 eV for O on Ge (4−), 2.63 eV for O on Ba (4−), 2.80 eV for O on Ba (3−, spin 1/2), 3.05 eV for O on Ge (3−, spin 1/2), 6.74 eV for the Te vacancy (6−), 6.15 eV for the Te vacancy (5−, spin 1/2), 2.64 eV for O on Ba (2−), 6.85 eV for O on Te (4−), 1.85 eV for Ge on Te (−, spin 1/2), 4.06 eV for O on Ge (2−), 4.46 eV for Te on O (2−), 7.22 eV for O on Te (3−, spin 1/2), 3.64 eV for the Ba vacancy (−, spin 1/2), 8.20 eV for O on Te (2−, spin 1), 4.13 eV for O on Ba (−, spin 1/2), 8.43 eV for Ge on O (2−), 4.72 eV for Te on O (−, spin 1/2), 6.21 eV for O on Ge (−, spin 1/2), 8.08 eV for Ge on O (−, spin 1/2) and 9.90 eV for O on Te (−, spin 3/2). Where a defect costs more at a greater charge, by these energies it never takes that charge with the Fermi level in the gap. Ge on Te (2−) has 6 O at 1.91 Å, where Te had 6 O at 1.93 Å.", "HSE06 often falls short in a gap this wide. DD-RSH-CAM, a hybrid whose exact exchange follows the crystal's screening in r²SCAN, puts the band edges 7.0 eV apart, by our DFT code and without spin–orbit coupling. In oxides that is often 0.5 eV or more too wide. With its edges in place of HSE06's, the same defects would give a p-type limit of 3.08 eV. In our tests on four oxides and nitrides, published n-type limits lay within about 0.2 eV of DD-RSH-CAM's, and three p-type ones between the two hybrids'.", "O on Ba (4+), O on Ge (4+), O on Ge (3+) and Te on O (8+) are left out, since each doesn't hold that charge here, and takes electrons from the valence band or from distant atoms. O on Ge (6−), O on Ge (5−), Ba on O (2−), Te on O (4−), Te on O (3−), Ge on O (4−), Ge on O (3−), Ge on Te (4−) and Ge on Te (3−) are left out, since each doesn't hold that charge here, and gives electrons to the conduction band or to distant atoms. O on Te (6−) and O on Te (8−) are left out, since each gave no energy, so a limit may in truth lie deeper in the gap. Whether a defect holds a charge was tested only in PBEsol or r²SCAN, so a state that is left out might be held with the Fermi level between r²SCAN's band edge and HSE06's. One of the runs for each of O on Ge (4−) and O on Ge (6−) gave no usable energy, so a cheaper form may have been missed. A hole or an electron in a wide orbital that is made of a band's own states is taken to move with that band's edge from r²SCAN to HSE06. The formation energies above include that change, which is 1.59 eV for Te on Ba (4+, spin 1), 0.79 eV for Te on Ba (3+, spin 1/2), 0.79 eV for Ge on Ba (3+, spin 1/2) and 0.79 eV for the Ba vacancy (−, spin 1/2)."]}, "run_times": {"this_property": ["Our DFT code, r²SCAN single point (18 atoms, 50 k-points): 15 s on 4 vCPUs (AMD EPYC).", "Our DFT code, HSE06 single point with band energies (18 atoms, 32 k-points, bands at 1 k-point): 45 s on 16 vCPUs (AMD EPYC).", "Our DFT code, r²SCAN single point with band energies (18 atoms, 108 k-points, bands at 4 k-points): 20 s on 4 vCPUs (AMD EPYC).", "Our DFT code, r²SCAN DFPT Γ-point phonons, permittivity and Born charges with their ground state (18 atoms, 50 k-points, further k-points of its own for the field's response): 74 s on 16 vCPUs (Intel Xeon).", "pydefect, finite-size charge corrections, 209 runs: 1 to 4 s each on 4 vCPUs, summing to 8.0 min.", "Our DFT code, r²SCAN DFPT permittivity and Born charges with their ground state (18 atoms, 50 k-points, further k-points of its own for the field's response): 37 s on 4 vCPUs (Intel Xeon 6975P-C).", "Our DFT code, RPA@r²SCAN dielectric matrix at one q-point with its ground state (18 atoms, 4 k-points, 1,101 empty bands, 150 eV screening cutoff): 24 s on 16 vCPUs (AMD EPYC).", "Our DFT code, DD-RSH-CAM single point (18 atoms, 32 k-points): 35 s on 16 vCPUs (AMD EPYC).", "Our DFT code, DD-RSH-CAM's screened stand-in single point with band energies (18 atoms, 32 k-points, bands at 1 k-point): 54 s on 16 vCPUs (AMD EPYC).", "Its runs, timed or not, include those on the perfect crystal, and any on an element, but not those behind its hull of competing phases."]}}